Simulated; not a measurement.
{"formula": "BaNi4Si12", "space_group": "Im-3", "property": "relaxed structure and formation energy", "method": {"name": "r²SCAN", "program": "dft", "known_error": "On alloys and other crystals with few anions or none in our tests, it missed measured formation enthalpies by 0.05 eV per atom and volumes by 1.5% on average. Its competing phases and elements may have used any of our builds. Put on one zero, their energies agreed within 0.13 meV per atom in nine of ten, but about one magnetic run in fifty ended in another state."}, "notes": ["A learned potential took the relaxation's first steps, and DFT finished it. No distortion of lower symmetry was looked for, except any that an order of spins or orbitals brings, so the crystal may be unstable against one.", "The hull is built from a list of measured and predicted phases of these elements, in the same method. Most of those were relaxed by a learned potential and then loosely by DFT, which in a few left the potential's cell as it was.", "In our tests the cohesive energies of 22 transition metals missed by 0.4 eV per atom on average, and a compound carries its elements' errors in proportion.", "The states at the Fermi level are averaged over about 0.1 eV.", "The formation energy is relative to bcc Ba, ferromagnetic fcc Ni and diamond Si.", "Our list of phases has no other structure of this formula, so none was compared."], "structure": {"cell": {"a": 8.145}, "sites": [["Ba", "2a", 0, 0, 0], ["Ni", "8c", 0.25, 0.25, 0.25], ["Si", "24g", 0, 0.169, 0.3551]], "relaxed_in": "r²SCAN", "before_relaxation": {"source": "a guess, made by putting other elements into a known structure and scaling its cell", "space_group": "Im-3", "cell": {"a": 8.18}, "sites": [["Ba", "2a", 0, 0, 0], ["Ni", "8c", 0.25, 0.25, 0.25], ["Si", "24g", 0, 0.1706, 0.3396]]}}, "values": {"formation_energy_eV_per_atom": -0.079, "energy_above_hull_meV_per_atom": 250, "cohesive_energy_eV_per_atom": 4.59, "band_gap_eV": 0.0, "states_at_fermi_level_per_eV_per_atom": 0.37, "unenhanced_sommerfeld_coefficient_mJ_per_K2_per_mol_of_atoms": 0.87, "density_g_per_cm3": 4.36, "volume_Å3_per_atom": 15.89, "magnetic_order": "none", "dimensions_of_bonding": 3, "is_polar": false, "nearest_neighbours_Å": {"Ni–Si": 2.31, "Ba–Si": 3.2}, "neighbours": {"Ba": "12 Si at 3.20 Å", "Ni": "6 Si at 2.31 Å [octahedron, angles 80 to 100°]", "Si": "2 Ni at 2.31 Å, 2 Si at 2.36 and 2.75 Å and 1 Ba at 3.20 Å [4 more Si at 2.95 Å]"}, "shortest_distances_of_other_pairs_Å": {"Ba–Ni": 3.53}, "lowest_mixture_of_other_formulas": [{"formula": "NiSi2", "space_group": "Fm-3m", "share_of_atoms": 0.706, "formation_energy_eV_per_atom": -0.351, "structure_is_from": "the Materials Project"}, {"formula": "BaSi2", "space_group": "Pnma", "share_of_atoms": 0.176, "formation_energy_eV_per_atom": -0.456, "structure_is_from": "the Materials Project"}, {"formula": "Si", "share_of_atoms": 0.118}], "energy_above_that_mixture_meV_per_atom": 250}, "notes_on_the_results": {"notes": ["No lower state came from starting with parallel or opposed spins."]}, "run_times": {"relaxation_and_ground_state": ["The learned potential PET-OMat, first guess at the structure, which DFT may not use (17 atoms): 9 s on 4 vCPUs (AMD EPYC).", "r²SCAN single point, 7 runs (17 atoms): from 6 s (5×5×5 k-mesh, light settings) to 12 s (7×7×7 k-mesh) on 4 vCPUs (AMD EPYC), summing to 71 s.", "r²SCAN single point, 3 runs (spin-polarised, light settings): from 7 s to 14 s (both of those: 34 atoms, 54 k-points) on 16 vCPUs, summing to 30 s.", "r²SCAN relaxation (17 atoms, 6×6×6 k-mesh, 4 steps): 9 s on 16 vCPUs (AMD EPYC).", "r²SCAN single point with band energies (17 atoms, 6×6×6 k-mesh, bands at 57 k-points): 8 s on 16 vCPUs (AMD EPYC).", "Together these used 18 vCPU-minutes."]}}